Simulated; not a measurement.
{"step": "CH3O* → HCHO* + H*", "face": "ε-TaN(10-11)", "about": "Part of a network of reactions for the thermal atomic layer deposition of TaN on itself. The slab was cut from the crystal at rev-vdW-DF2's lattice (a = 5.210, c = 2.913 Å), and is 9.2 Å thick, with its lowest 58% of atoms held and N outermost. In rev-vdW-DF2 it had the lowest surface energy of 12 endings with the film's own formula, of 4 low-index faces that aren't polar, each in its smallest cell. In rev-vdW-DF2's tests of this slab with Cl, CO and an adatom, a finer k-mesh than the energies' moved an energy of adsorption by up to 0.02 eV (0.7%), a wider cell (where the site was the same) by 0.006 eV (0.3%), and more held layers by 0.03 eV (1.1%), where the percentages are of those energies' mean size. Vibrations are taken on a rigid slab, so by the reduced mass the stretch of a bond to one of its N, other than H's, can be a quarter or more too low. The film is taken to be this form of the crystal, though it may grow in another, or be amorphous.", "method": "Plane-wave PAW DFT in our DFT code. rev-vdW-DF2 made the structures and vibrations, from starts that learned potentials proposed, and r²SCAN+rVV10, optB88-vdW and RPBE are single points on those structures. optB88-vdW is close kin to rev-vdW-DF2, so their agreement shows little, and RPBE has no dispersion, so it binds large fragments too weakly. A star marks what is adsorbed. Each fragment is alone in its cell on a clean face, where a film that grows is crowded and rough. Energies are electronic, with no zero-point energy unless they say so. The slab is Ta48N48, with its lowest 56 atoms held, in a cell of 1.12 nm² by 25 Å, with a dipole correction. Its k-mesh is 2×2 shifted for structures and 3×3 shifted for energies, which are extrapolated from a Gaussian smearing of 0.2 eV. Each energy had a search for lower electronic states. rev-vdW-DF2's also tested for a magnet, and the other methods have spin only where it found one. Wavenumbers are with the slab held still, so by the reduced mass the stretch of a bond to one of its atoms is too low, by up to about half where that atom is much the lighter. Reactants and products are each at their lowest found, and apart, from runs that aren't among those timed here. Atoms count as bonded within 1.22 times the sum of their covalent radii plus 0.1 Å, and hollows of different stacking aren't told apart.", "search": "The learned potential PET-MAD began 18 scans and 40 guesses with the bonds half made, and refined the lowest, which it also tried at 24 other places. Another learned potential climbed from 32 copies of the lowest tops. DFT tried 3 of the lowest paths, and a lower one may exist. Moves between sites and conformers are taken to be faster than the step. One calculator jumped between all these structures, which is the likely cause of any warning on its trajectory's energy.", "known_errors": ["Against 15 barriers of small molecules on Ru, Rh, Ir and NiAl, derived from measurements (three are those of functionals that match molecular beams, one of them RPBE), the mean absolute error was 0.41 eV (46% of the mean size) in rev-vdW-DF2, 0.50 (55%) in r²SCAN+rVV10, 0.35 (39%) in optB88-vdW and 0.16 (18%) in RPBE. On average rev-vdW-DF2 put the 7 from the gas 0.56 eV (77%) too low, the 5 splittings on the surface 0.29 eV (31%) too low and the 3 recombinations 0.28 eV (22%) too high. In rev-vdW-DF2, 29 differences between them of over 0.2 eV (0.87 on average) were 58% off, and 86% had the right sign. So rev-vdW-DF2 missed our pass mark (0.2 eV and 25%, with differences under 50% off and 85% right in sign). RPBE met it. Trends between faces are barely tested. No measured case had a halogen, a precursor or a large ligand, or was on Mo or a silicide.", "A random 162 steps were searched again on PET-MAD alone, about three times as hard and from another seed. In rev-vdW-DF2 its top was over 0.1 eV lower (about 14% of a typical barrier) in 24, and that much higher in 11. Only 10 of the lower ones were converged saddles that lead to the products, and those were at most 0.5 eV lower.", "As a test of the program alone, VASP made r²SCAN+rVV10 single points on the same structures for 1099 steps of smaller fragments without spin. Its barriers differed from our DFT code's by a mean 0.004 eV (0.6% of their mean size), and by at most 0.03."], "outcome": "The top is a saddle that was converged on DFT's forces, with a negative curvature along its mode. DFT relaxations from its two sides gave the structures before and after it. Those could stop at 0.05 eV/Å, so either may be a shelf and no true minimum.", "top_above_the_reactants_eV": {"rev-vdW-DF2": 1.19, "r²SCAN+rVV10": 1.17, "optB88-vdW": 1.23, "RPBE": 1.14, "range": "0.09 eV, 8% of their mean size (0.06 eV without RPBE)"}, "reaction_energy_eV": {"rev-vdW-DF2": -0.67, "r²SCAN+rVV10": -0.76, "optB88-vdW": -0.62, "RPBE": -0.53, "range": "0.23 eV, 36% of their mean size (0.14 eV without RPBE)", "signs": "agree"}, "rates": {"about": "By transition-state theory, at kT/h over the highest in free energy of the top and the two sides, with no tunnelling, diffusion or count of equivalent paths. Where two fragments meet, a constant is per site, and is to be multiplied by both coverages. The adsorbate's atoms vibrate harmonically on a rigid slab, with imaginary modes and those under 50 cm⁻¹ raised to that, which understates the entropy of what is loosely bound.", "°C": [200, 300, 400], "forward": {"rev-vdW-DF2_zero_point_change_to_the_top_eV": -0.15, "rev-vdW-DF2_prefactor_over_the_top_at_300_°C_per_s": "2.1e+12", "log10_rate_constant_per_s": {"rev-vdW-DF2": [1.2, 3.2, 4.6], "r²SCAN+rVV10": [1.4, 3.3, 4.7], "optB88-vdW": [0.8, 2.8, 4.3], "RPBE": [1.7, 3.6, 4.9], "range": [0.9, 0.8, 0.6], "range_without_RPBE": [0.6, 0.5, 0.4]}}, "backward": {"rev-vdW-DF2_zero_point_change_to_the_top_eV": -0.02, "rev-vdW-DF2_prefactor_over_the_top_at_300_°C_per_s": "1.7e+13", "log10_rate_constant_per_s": {"rev-vdW-DF2": [-6.4, -2.9, -0.5], "r²SCAN+rVV10": [-7.2, -3.6, -1.0], "optB88-vdW": [-6.3, -2.8, -0.4], "RPBE": [-4.5, -1.3, 0.9], "range": [2.7, 2.3, 1.9], "range_without_RPBE": [0.9, 0.8, 0.6]}}}, "in_rev-vdW-DF2": {"apart": {"CH3O*": "O to 2 Ta", "HCHO*": "C to 2 Ta; O to 2 Ta", "H*": "H to 2 Ta"}, "along_the_path": {"before": {"eV_against_the_top_on_the_structures_mesh": -1.13, "parting_C1–H3_Å": 1.1, "bonded": "O to 2 Ta"}, "top": {"eV_against_the_top_on_the_structures_mesh": 0.0, "parting_C1–H3_Å": 1.43, "bonded": "C to 1 Ta; H to 1 Ta; O to 1 Ta"}, "after": {"eV_against_the_top_on_the_structures_mesh": -1.15, "parting_C1–H3_Å": 2.75, "bonded": "C to 1 Ta; H to 2 Ta; O to 2 Ta"}}, "at_the_top": {"bonds_to_the_slab_Å": {"C1–Ta(s)": [2.47], "H3–Ta(s)": [1.87], "O5–Ta(s)": [1.97]}, "own_bonds_Å": {"C1–H2": 1.1, "C1–H4": 1.11, "C1–O5": 1.4}, "bader_charge_e": -0.92, "bader_charges_e": {"C1": 0.29, "H2": 0.04, "H3": -0.17, "H4": 0.04, "O5": -1.12}, "work_function_eV": {"clean": 4.28, "with_it": 4.21}, "d_band_centre_of_the_bonded_atoms_when_clean_eV": 0.88, "largest_move_of_a_slab_atom_Å": 0.17, "wavenumbers_cm-1": "969i 134 162 250 388 450 725 988 1063 1126 1203 1401 1738 2858 2969", "structure_Å": "C1 0.00 0.00 1.51; H2 0.55 -0.27 2.42; H3 1.16 -0.11 0.68; H4 -0.68 0.84 1.75; O5 -0.71 -1.08 0.99; Ta(s) 0.66 1.23 -0.53; Ta(s) -1.65 -1.36 -0.72"}}, "run_times": ["a search for a fragment's poses with the learned potential PET-MAD (101 atoms): 233 s on 16 vCPUs (AMD EPYC).", "a search for a step's saddles with the learned potential PET-MAD (101 atoms): 1,253 s on 16 vCPUs (AMD EPYC).", "rev-vdW-DF2 search for a saddle and its ends in our DFT code, with the learned potential PET-MAD choosing the steps (101 atoms): 1,600 s on 16 vCPUs (AMD EPYC).", "rev-vdW-DF2 relaxation of a slab in our DFT code (96 atoms): 72 s on 16 vCPUs (AMD EPYC).", "rev-vdW-DF2 single point on a slab in our DFT code, with a search for lower electronic states, 3 runs (96 to 101 atoms): 51 to 1,028 s each on 16 vCPUs (AMD EPYC, Intel Xeon).", "r²SCAN+rVV10 single point on a slab in our DFT code, with a search for lower electronic states, 2 runs (96 to 101 atoms): 477 to 514 s each on 16 vCPUs (Intel Xeon).", "optB88-vdW single point on a slab in our DFT code, with a search for lower electronic states, 2 runs (96 to 101 atoms): 78 to 335 s each on 16 vCPUs (AMD EPYC, Intel Xeon).", "RPBE single point on a slab in our DFT code, with a search for lower electronic states, 2 runs (96 to 101 atoms): 153 to 288 s each on 16 vCPUs (Intel Xeon).", "searches for saddles and their ends with a learned potential, and not DFT (101 atoms): 28 s on one shared H100.", "rev-vdW-DF2 force constants of an adsorbate by finite differences in our DFT code (101 atoms): 1,109 s on 16 vCPUs (AMD EPYC)."]}